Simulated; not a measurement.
{"formula": "Nb2V4Si3C3", "space_group": "C2/c", "property": "relaxed structure and formation energy", "method": {"name": "r²SCAN", "program": "dft", "known_error": "On alloys and other crystals with few anions or none in our tests, it missed measured formation enthalpies by 0.05 eV per atom and volumes by 1.5% on average. Its competing phases and elements may have used any of our builds. Put on one zero, their energies agreed within 0.13 meV per atom in nine of ten, but about one magnetic run in fifty ended in another state."}, "notes": ["A learned potential took the relaxation's first steps, and DFT finished it. No distortion of lower symmetry was looked for, except any that an order of spins or orbitals brings, so the crystal may be unstable against one.", "The hull is built from a list of measured and predicted phases of these elements, in the same method. Most of those were relaxed by a learned potential and then loosely by DFT, which in a few left the potential's cell as it was.", "In our tests the cohesive energies of 22 transition metals missed by 0.4 eV per atom on average, and a compound carries its elements' errors in proportion.", "The states at the Fermi level are averaged over about 0.1 eV.", "A label such as V1 counts that element's sites, in the structure's order.", "The formation energy is relative to bcc Nb, bcc V, diamond Si and graphite.", "Our list of phases has no other structure of this formula, so none was compared."], "structure": {"cell": {"a": 9.01, "b": 5.204, "c": 12.623, "beta": 103.83}, "sites": [["Nb", "8f", 0.0463, 0.0819, 0.8927], ["V", "8f", 0.1124, 0.4137, 0.0869], ["V", "8f", 0.2224, 0.4182, 0.413], ["Si", "4e", 0, 0.5216, 0.25], ["Si", "8f", 0.1968, 0.1128, 0.2497], ["C", "4c", 0.25, 0.25, 0], ["C", "8f", 0.0846, 0.2538, 0.5]], "relaxed_in": "r²SCAN", "before_relaxation": {"source": "a calculated one from the Open Quantum Materials Database", "space_group": "C2/c", "cell": {"a": 9.06, "b": 5.228, "c": 12.664, "beta": 103.84}, "sites": [["Nb", "8f", 0.047, 0.0823, 0.8941], ["V", "8f", 0.1125, 0.4141, 0.0872], ["V", "8f", 0.2221, 0.4179, 0.4127], ["Si", "4e", 0, 0.5269, 0.25], ["Si", "8f", 0.194, 0.1097, 0.2498], ["C", "4c", 0.25, 0.25, 0], ["C", "8f", 0.085, 0.2548, 0.5]]}}, "values": {"formation_energy_eV_per_atom": -0.589, "energy_above_hull_meV_per_atom": 57, "cohesive_energy_eV_per_atom": 6.29, "band_gap_eV": 0.0, "states_at_fermi_level_per_eV_per_atom": 0.57, "unenhanced_sommerfeld_coefficient_mJ_per_K2_per_mol_of_atoms": 1.34, "density_g_per_cm3": 5.89, "volume_Å3_per_atom": 11.97, "magnetic_order": "none", "dimensions_of_bonding": 3, "is_polar": false, "nearest_neighbours_Å": {"V–C": 2.03, "Nb–C": 2.19, "V–Si": 2.55}, "neighbours": {"Nb": "3 C at 2.19 Å, 3 Si (1 at 2.68 and 2 at 2.70 Å), 8 V at 2.94 to 3.03 Å and 1 Nb at 3.14 Å", "V1 and V2": "3 C at 2.03 Å, 3 Si at 2.55 to 2.57 Å, 5 V at 2.76 to 3.02 Å and 4 Nb at 2.94 to 3.03 Å", "Si1 and Si2": "4 V at 2.55 to 2.57 Å, 2 Nb at 2.68 to 2.70 Å and 4 Si at 2.77 Å", "C1 and C2": "4 V at 2.03 Å and 2 Nb at 2.19 Å [CV₄Nb₂ octahedron, angles 85 to 96°]"}, "lowest_mixture_of_other_formulas": [{"formula": "V6C5", "space_group": "P3_112", "share_of_atoms": 0.344, "formation_energy_eV_per_atom": -0.662, "structure_is_from": "the Materials Project"}, {"formula": "Nb10Si6C", "space_group": "P-31m", "share_of_atoms": 0.283, "formation_energy_eV_per_atom": -0.747, "structure_is_by_analogy": true}, {"formula": "V10Si6C", "space_group": "P-31m", "share_of_atoms": 0.248, "formation_energy_eV_per_atom": -0.683, "structure_is_by_analogy": true}, {"formula": "SiC", "space_group": "P6_3mc", "share_of_atoms": 0.125, "formation_energy_eV_per_atom": -0.3, "structure_is_from": "the Materials Project"}], "energy_above_that_mixture_meV_per_atom": 57}, "notes_on_the_results": {"notes": ["Through its 3 C, Nb shares edges with 1 Nb and 2 V, and corners with 1 Nb (Nb–C–Nb 180°) and 8 V. Through its 3 C, each V shares edges with 1 Nb and 2 V, and corners with 4 Nb and 5 V (V–C–V 94 to 180°). That count leaves out Si.", "No lower state came from starting with parallel or opposed spins."]}, "run_times": {"relaxation_and_ground_state": ["The learned potential PET-OMat, first guess at the structure, which DFT may not use (24 atoms): 7 s on 4 vCPUs (AMD EPYC).", "r²SCAN single point (24 atoms, 36 k-points, spin-polarised): 18 s on 4 vCPUs (AMD EPYC).", "r²SCAN single point, 13 runs: from 7 s (24 atoms, 120 k-points, light settings) to 55 s (24 atoms, 120 k-points, spin-polarised, light settings) on 16 vCPUs, summing to 6.1 min.", "r²SCAN relaxation, 2 runs (24 atoms): 19 s (144 k-points, 6 steps) and 99 s (300 k-points, 5 steps) on 16 vCPUs.", "r²SCAN single point with band energies (24 atoms, 160 k-points, bands at 201 k-points): 21 s on 16 vCPUs (AMD EPYC).", "Together these used 2.3 vCPU-hours."]}}